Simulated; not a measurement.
{"formula": "V4SiSe4S4", "space_group": "F-43m", "property": "infrared spectrum", "method": {"name": "r²SCAN+U (U = 1 eV on V), from the harmonic vibrations at Γ and the Born charges, with those charges from Berry phases, and with the electronic permittivity in PBEsol+U (U = 2.4 eV on V)", "program": "dft", "known_error": "In our tests of r²SCAN on 200 measured infrared and Raman lines of 41 crystals, half of the frequencies were within 1.6% and nine in ten within 7%, soft ones worst, but no intensity was compared with a measurement; none of those tests was on a magnet or was in r²SCAN+U."}, "notes": ["By symmetry, the optical modes are 18A + 18B, seen in both Raman and infrared spectra.", "Only a few kinds of bond are examined in naming a mode's motion, so it may also stretch others.", "The lines are at their harmonic, transverse frequencies. Stability away from Γ wasn't calculated. Intensities are areas, averaged over directions and for a mole of the formula as it's written. A relative one has the largest as 100. Brackets give the direction of the field that is absorbed. Only the main shares of the kinetic energy are given.", "The remaining notes are on the crystal's structure and ground state.", "r²SCAN can choose the wrong magnetic order, or give one to a crystal that really has none."], "caution": "Some of these results are doubtful; see the notes after them.", "structure": {"cell": {"a": 10.074}, "sites": [["V", "16e", 0.3971, 0.3971, 0.3971], ["Si", "4a", 0, 0, 0], ["Se", "16e", 0.1323, 0.1323, 0.1323], ["S", "16e", 0.6234, 0.6234, 0.6234]], "relaxed_in": "r²SCAN", "starting_structure": "a calculated one, made by putting other elements into a structure from the Materials Project or the Crystallography Open Database and relaxing it with the learned potential PET-OMat"}, "values": {"infrared_active_lines": 36, "strongest_line_cm-1": 382, "its_intensity_km_per_mol": 462, "total_intensity_km_per_mol": 2212, "highest_polar_longitudinal_frequency_cm-1": 420, "lines": [{"frequency_cm-1": 113, "symmetry": "B (⊥ b)", "relative_intensity": 0, "raman_active": true, "kinetic_energy": "V 45%, S 30%, Se 24%", "motion": "turns V₄S₄ groups"}, {"frequency_cm-1": 116, "symmetry": "B (⊥ b)", "relative_intensity": 4, "raman_active": true, "kinetic_energy": "V 46%, Se 28%, S 26%", "motion": "turns V₄S₄ groups"}, {"frequency_cm-1": 120, "symmetry": "A (∥ b)", "relative_intensity": 2, "raman_active": true, "kinetic_energy": "Se 50%, V 31%, S 17%"}, {"frequency_cm-1": 121, "symmetry": "A (∥ b)", "relative_intensity": 3, "raman_active": true, "kinetic_energy": "Se 57%, V 27%"}, {"frequency_cm-1": 126, "symmetry": "B (⊥ b)", "relative_intensity": 7, "raman_active": true, "kinetic_energy": "Se 71%, V 16%"}, {"frequency_cm-1": 128, "symmetry": "B (⊥ b)", "relative_intensity": 4, "raman_active": true, "kinetic_energy": "Se 70%"}, {"frequency_cm-1": 137, "symmetry": "B (⊥ b)", "relative_intensity": 0, "raman_active": true, "kinetic_energy": "Se 73%", "motion": "turns SiSe₄ groups"}, {"frequency_cm-1": 142, "symmetry": "A (∥ b)", "relative_intensity": 0, "raman_active": true, "kinetic_energy": "Se 50%, V 27%, S 23%", "motion": "stretches V–Se"}, {"frequency_cm-1": 145, "symmetry": "B (⊥ b)", "relative_intensity": 0, "raman_active": true, "kinetic_energy": "Se 66%, S 17%, V 16%", "motion": "turns SiSe₄ groups"}, {"frequency_cm-1": 147, "symmetry": "A (∥ b)", "relative_intensity": 3, "raman_active": true, "kinetic_energy": "Se 68%, V 18%"}, {"frequency_cm-1": 152, "symmetry": "A (∥ b)", "relative_intensity": 0, "raman_active": true, "kinetic_energy": "Se 95%", "motion": "bends SiSe₄ groups"}, {"frequency_cm-1": 155, "symmetry": "A (∥ b)", "relative_intensity": 2, "raman_active": true, "kinetic_energy": "Se 64%, V 18%, S 17%"}, {"frequency_cm-1": 156, "symmetry": "B (⊥ b)", "relative_intensity": 6, "raman_active": true, "kinetic_energy": "Se 38%, V 34%, S 27%"}, {"frequency_cm-1": 162, "symmetry": "A (∥ b)", "relative_intensity": 1, "raman_active": true, "kinetic_energy": "V 67%, S 28%", "motion": "bends V₄S₄ groups"}, {"frequency_cm-1": 167, "symmetry": "B (⊥ b)", "relative_intensity": 6, "raman_active": true, "kinetic_energy": "Se 52%, V 26%, S 22%"}, {"frequency_cm-1": 186, "symmetry": "A (∥ b)", "relative_intensity": 0, "raman_active": true, "kinetic_energy": "V 68%, S 28%", "motion": "bends V₄S₄ groups"}, {"frequency_cm-1": 216, "symmetry": "A (∥ b)", "relative_intensity": 11, "raman_active": true, "kinetic_energy": "V 53%, Se 41%", "motion": "stretches V–Se"}, {"frequency_cm-1": 218, "symmetry": "A (∥ b)", "relative_intensity": 0, "raman_active": true, "kinetic_energy": "Se 64%, V 20%, S 16%", "motion": "stretches Si–Se symmetrically"}, {"frequency_cm-1": 227, "symmetry": "B (⊥ b)", "relative_intensity": 11, "raman_active": true, "kinetic_energy": "V 57%, Se 33%", "motion": "bends V₄S₄ groups"}, {"frequency_cm-1": 238, "symmetry": "B (⊥ b)", "relative_intensity": 8, "raman_active": true, "kinetic_energy": "V 42%, S 39%, Se 19%", "motion": "stretches V–Se"}, {"frequency_cm-1": 240, "symmetry": "A (∥ b)", "relative_intensity": 1, "raman_active": true, "kinetic_energy": "S 36%, Se 34%, V 30%", "motion": "stretches V–Se"}, {"frequency_cm-1": 265, "symmetry": "B (⊥ b)", "relative_intensity": 12, "raman_active": true, "kinetic_energy": "S 61%, V 36%", "motion": "stretches V–S"}, {"frequency_cm-1": 268, "symmetry": "A (∥ b)", "relative_intensity": 8, "raman_active": true, "kinetic_energy": "S 56%, V 41%", "motion": "stretches V–S"}, {"frequency_cm-1": 281, "symmetry": "A (∥ b)", "relative_intensity": 0, "raman_active": true, "kinetic_energy": "S 68%, V 30%", "motion": "stretches V–S antisymmetrically"}, {"frequency_cm-1": 286, "symmetry": "B (⊥ b)", "relative_intensity": 0, "raman_active": true, "kinetic_energy": "S 58%, V 40%", "motion": "stretches V–S antisymmetrically"}, {"frequency_cm-1": 296, "symmetry": "A (∥ b)", "relative_intensity": 0, "raman_active": true, "kinetic_energy": "S 55%, V 44%", "motion": "stretches V–S antisymmetrically"}, {"frequency_cm-1": 308, "symmetry": "B (⊥ b)", "relative_intensity": 5, "raman_active": true, "kinetic_energy": "S 58%, V 42%", "motion": "stretches V–S antisymmetrically"}, {"frequency_cm-1": 313, "symmetry": "A (∥ b)", "relative_intensity": 0, "raman_active": true, "kinetic_energy": "S 64%, V 35%", "motion": "stretches V–S antisymmetrically"}, {"frequency_cm-1": 326, "symmetry": "B (⊥ b)", "relative_intensity": 58, "raman_active": true, "kinetic_energy": "S 67%, V 33%", "motion": "stretches V–S"}, {"frequency_cm-1": 375, "symmetry": "A (∥ b)", "relative_intensity": 47, "raman_active": true, "kinetic_energy": "S 42%, Si 39%"}, {"frequency_cm-1": 376, "symmetry": "B (⊥ b)", "relative_intensity": 94, "raman_active": true, "kinetic_energy": "Si 76%", "motion": "stretches Si–Se antisymmetrically"}, {"frequency_cm-1": 381, "symmetry": "A (∥ b)", "relative_intensity": 58, "raman_active": true, "kinetic_energy": "S 44%, Si 39%"}, {"frequency_cm-1": 382, "symmetry": "B (⊥ b)", "relative_intensity": 100, "raman_active": true, "kinetic_energy": "Si 63%, S 18%", "motion": "stretches Si–Se antisymmetrically"}, {"frequency_cm-1": 415, "symmetry": "B (⊥ b)", "relative_intensity": 5, "raman_active": true, "kinetic_energy": "S 53%, V 38%", "motion": "stretches V–S"}, {"frequency_cm-1": 417, "symmetry": "B (⊥ b)", "relative_intensity": 8, "raman_active": true, "kinetic_energy": "S 41%, V 34%, Si 23%", "motion": "stretches V–S"}, {"frequency_cm-1": 418, "symmetry": "A (∥ b)", "relative_intensity": 9, "raman_active": true, "kinetic_energy": "S 54%, V 39%", "motion": "stretches V–S"}]}, "ground_state": {"method": "r²SCAN", "program": "dft", "energy_above_hull_meV_per_atom": 25, "magnetic_order": "antiferromagnetic", "kind_of_order_is_decided_in_this_method": false}, "notes_on_the_results": {"notes": ["In r²SCAN the gap is under 0.3 eV, so the crystal was relaxed again in r²SCAN+U, with a U of 1 eV on V. These results are for that crystal, and the structure that is given is the one from which it began. The new cell is 3.1% larger, with the space group C2, and its gap on the k-mesh is 0.77 eV. Any axes, sites and symmetries in these results are that group's. HSE06 gave no electronic permittivity. The response to a field didn't converge with the k-points of our usual mesh, and no finer one was run. So PBEsol stood in for HSE06, with a U of 2.4 eV on V. In our tests PBEsol+U's value was 8 to 34% above HSE06's in seven magnets, and 81% in one with a narrow gap, so it doesn't compare well with another crystal's in HSE06.", "The second strongest line, at 376 cm⁻¹, is 94% as strong as the strongest, so a small error could make them change places.", "The Born charges, as means over directions and each element's atoms, are 1.61 for V, 2.67 for Si, −1.57 for Se and −0.70 for S. A line's dipole needn't follow from the mean Born charges, since their principal values run from 0.57 to 3.01 for V, from −2.51 to −0.98 for Se and from −1.30 to 0.05 for S. A flat surface's strongest phonon polariton, at which the permittivity is −1, lies at 389 cm⁻¹.", "In r²SCAN+U the crystal relaxed again into space group F222. So the given structure's own values may differ.", "The remaining notes are on the crystal's structure and ground state.", "The magnetic order is undecided, since the states that were compared may fill their orbitals differently.", "In its magnetic order, a distortion strains the crystal by up to 0.9% and shifts atoms by up to 0.02 Å, which is averaged out in the structure that is given.", "Calculated moments can open a gap as narrow as this crystal's in one that is really a metal, as r²SCAN's do in TaSe₂, though a real gap may also be wider."]}, "run_times": {"this_property": ["r²SCAN+U single point, 3 runs (26 atoms, 36 k-points, spin-polarised): 36 to 55 s each on 4 vCPUs (Intel Xeon), summing to 2.4 min.", "r²SCAN+U single point, 4 runs (26 atoms, spin-polarised): from 11 s (24 k-points) to 40 s (128 k-points) on 16 vCPUs (AMD EPYC), summing to 85 s.", "r²SCAN+U search for the lowest filling of the orbitals, 2 runs (26 atoms, 4 k-points, spin-polarised, light settings): 2.7 to 8.9 min each on 4 vCPUs (Intel Xeon).", "r²SCAN+U relaxation, 4 runs (26 atoms, spin-polarised): from 38 s (72 k-points, 2 steps) to 98 s (32 k-points, 6 steps) on 16 vCPUs, summing to 4.0 min.", "r²SCAN+U single point with band energies, 2 runs (26 atoms, 72 k-points, spin-polarised): 82 s (bands at 33 k-points) and 2.7 min (bands at 88 k-points) on 16 vCPUs (Intel Xeon).", "r²SCAN+U finite-difference Γ-point phonons with their ground state (26 atoms, 45 k-points, spin-polarised): 42 min on 16 vCPUs (Intel Xeon).", "r²SCAN+U single point with Berry-phase polarisation, 40 runs (26 atoms, 144 k-points, spin-polarised): 1.9 to 6.5 min each on 16 vCPUs, summing to 2.6 h.", "HSE06 single point (26 atoms, 18 k-points, spin-polarised): 23 min on 16 vCPUs (AMD EPYC).", "HSE06 DFPT permittivity and Born charges with their ground state (26 atoms, 18 k-points, spin-polarised): 3.8 h on 32 vCPUs (Intel Xeon).", "PBEsol+U single point, 2 runs (26 atoms, 24 k-points, spin-polarised): 39 to 54 s each on 4 vCPUs (Intel Xeon).", "PBEsol+U single point (26 atoms, 72 k-points, spin-polarised): 36 s on 16 vCPUs (Intel Xeon).", "PBEsol+U search for the lowest filling of the orbitals (26 atoms, 4 k-points, spin-polarised, light settings): 1.8 min on 4 vCPUs (Intel Xeon).", "PBEsol+U single point with band energies, 2 runs (26 atoms, 72 k-points, spin-polarised): 26 s (bands at 21 k-points) and 1.7 min (bands at 87 k-points) on 16 vCPUs.", "PBEsol+U DFPT permittivity and Born charges with their ground state (26 atoms, 72 k-points, further k-points of its own for the field's response, spin-polarised): 5.7 min on 16 vCPUs (Intel Xeon).", "Together these used 187 vCPU-hours."]}}